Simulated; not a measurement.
{"material": "amorphous Mg₀.₅Sr₀.₅O₀.₆₁N₀.₂₆ on GaN", "family": "amorphous insulators on GaN and silicon carbide", "design": {"channel": "GaN", "host": "Mg", "guest": "Sr", "share": 0.5, "nitrogen": 0.3}, "what": "one cell of amorphous Mg₀.₅Sr₀.₅O₀.₆₁N₀.₂₆", "formula": "Mg31Sr31N16O38", "method": "Quenched from the melt with the learned potential PET-MAD, which also gave the vibrations, and relaxed with its cell in r²SCAN (our DFT code). The gap with vibrations is from one snapshot, so its difference from the gap at rest is noisy. A gap is at Γ. It passes over one filled level for every 20 anions, and up to as many empty ones that are spread over fewer than ten atoms. The optical permittivity is from r²SCAN in VASP.", "check_against_measurements": {"summary": "Barriers for holes were compared with 18 photoemission values from three groups, mostly of simple oxides on GaN. A change of insulator within one group's values was 0.63 eV off, against 1.03 eV for predicting no change, but among the metal oxides alone it was hardly better than predicting no change. Barriers for electrons failed the same check (1.6 eV off, no better than no change), and oxynitrides, the interface's own dipole and the other properties are unchecked.", "properties": {"barrier for holes": {"bar": "missed, with an error in a change of 0.63 eV, where 0.5 was allowed and predicting no change gives 1.03", "least_change_taken_as_resolved": "0.65 eV"}}, "failed": {"barrier for electrons": "an error in a change of 1.63 eV, against a bar of 0.50 and 1.60 for predicting no change"}}, "caveats": ["By our own rule, a cell is partly crystallised if its cations' strongest Bragg peak is over half a perfect crystal's. Glassy ones have 0.15 to 0.4 of it, and some lie between.", "The hybrid's gaps of these glasses can miss those of real films by about 2 eV either way. Silica's is 9.9 eV against a measured 8.9 (Afanas'ev and Stesmans, 2000), and MgO's barriers on GaN are 2.3 eV for holes and 0.1 for electrons, against a measured 1.2 and 2.8 (Supardan and colleagues, 2019)."], "caution": "Some of these results are doubtful; see the notes after them.", "quench_ps": 14.1, "partly_crystallised": false, "density_g_cm3": 3.729, "optical_permittivity_zz": 3.925, "gap_ev": {"r2scan": 1.347, "hse06": 2.006, "dielectric_dependent_pbe0": 2.741, "dielectric_dependent_pbe0_with_vibrations": 2.716}, "cations": {"Mg": {"anions_around": 3.871, "median_bond_angstrom": 2.052}, "Sr": {"anions_around": 5.194, "median_bond_angstrom": 2.543}}, "largest_force_left_ev_angstrom": 0.066, "structure_from_learned_potential": {"lattice_angstrom": [[12.426, 0.0, 0.0], [0.0, 12.426, 0.0], [0.0, 0.0, 12.426]], "sites_fractional": [["N", 0.3971, 0.5028, 0.7754], ["O", 0.5482, 0.0306, 0.6715], ["Sr", 0.7968, 0.3059, 0.32], ["O", 0.7523, 0.6109, 0.8381], ["Mg", 0.3072, 0.3459, 0.7681], ["Mg", 0.5517, 0.9322, 0.0391], ["Mg", 0.453, 0.0899, 0.7806], ["Mg", 0.7888, 0.5445, 0.5082], ["O", 0.5091, 0.6664, 0.2803], ["Sr", 0.4127, 0.88, 0.6235], ["Sr", 0.8061, 0.0222, 0.2992], ["Mg", 0.5335, 0.7509, 0.1532], ["Sr", 0.8822, 0.8306, 0.5993], ["O", 0.0533, 0.6586, 0.0715], ["Mg", 0.4995, 0.1581, 0.1028], ["Sr", 0.0543, 0.2988, 0.8407], ["Mg", 0.604, 0.3155, 0.1818], ["Sr", 0.4282, 0.5026, 0.1915], ["O", 0.176, 0.1549, 0.1615], ["Mg", 0.6687, 0.0138, 0.5625], ["O", 0.696, 0.8581, 0.6106], ["Mg", 0.9019, 0.1093, 0.5373], ["Sr", 0.598, 0.8157, 0.4122], ["Mg", 0.2277, 0.4258, 0.5569], ["Sr", 0.1472, 0.7753, 0.7357], ["O", 0.9469, 0.1463, 0.9294], ["Mg", 0.8096, 0.3161, 0.5822], ["Sr", 0.056, 0.1566, 0.3458], ["O", 0.07, 0.4428, 0.2583], ["O", 0.6245, 0.8952, 0.1892], ["N", 0.4444, 0.2539, 0.7764], ["O", 0.4208, 0.1723, 0.504], ["O", 0.9074, 0.1668, 0.2122], ["Mg", 0.0761, 0.9702, 0.5425], ["O", 0.6348, 0.0065, 0.4055], ["O", 0.2224, 0.6145, 0.2738], ["N", 0.3522, 0.4952, 0.478], ["O", 0.3968, 0.8981, 0.4174], ["O", 0.2384, 0.083, 0.3941], ["Mg", 0.4068, 0.057, 0.4021], ["Mg", 0.5301, 0.4029, 0.7675], ["Mg", 0.8701, 0.6568, 0.3774], ["Sr", 0.5646, 0.5406, 0.445], ["Sr", 0.2569, 0.1429, 0.6093], ["N", 0.4274, 0.102, 0.2402], ["O", 0.2616, 0.7297, 0.8886], ["Sr", 0.2884, 0.1503, 0.9462], ["N", 0.6655, 0.3475, 0.8587], ["Mg", 0.2882, 0.1837, 0.2666], ["O", 0.9681, 0.8439, 0.7776], ["Sr", 0.6319, 0.6806, 0.683], ["Mg", 0.9438, 0.7445, 0.1411], ["Sr", 0.8031, 0.2187, 0.0597], ["O", 0.9839, 0.7111, 0.291], ["N", 0.9379, 0.2798, 0.465], ["O", 0.8048, 0.6985, 0.0917], ["Sr", 0.432, 0.3233, 0.3975], ["O", 0.3129, 0.021, 0.7561], ["Mg", 0.6995, 0.6787, 0.9727], ["Mg", 0.3982, 0.5677, 0.6231], ["O", 0.3294, 0.5423, 0.0373], ["Sr", 0.3558, 0.7013, 0.394], ["O", 0.5839, 0.4076, 0.3042], ["Mg", 0.0306, 0.2652, 0.6082], ["O", 0.063, 0.6109, 0.7779], ["O", 0.1109, 0.4895, 0.4742], ["N", 0.7556, 0.1525, 0.5973], ["O", 0.1841, 0.9857, 0.982], ["Sr", 0.7141, 0.5587, 0.2139], ["O", 0.6531, 0.1612, 0.1855], ["N", 0.1729, 0.3295, 0.67], ["N", 0.4996, 0.3251, 0.054], ["Mg", 0.0736, 0.5907, 0.2143], ["Mg", 0.5768, 0.0396, 0.2638], ["Sr", 0.1033, 0.6834, 0.4486], ["O", 0.6682, 0.8381, 0.9782], ["Mg", 0.2368, 0.9213, 0.4052], ["O", 0.164, 0.876, 0.269], ["N", 0.2285, 0.3384, 0.9279], ["O", 0.7184, 0.6605, 0.4123], ["Sr", 0.2395, 0.7156, 0.09], ["Mg", 0.6354, 0.4306, 0.9997], ["Mg", 0.2149, 0.4709, 0.3452], ["Sr", 0.935, 0.6845, 0.891], ["Mg", 0.3747, 0.4004, 0.9743], ["Mg", 0.5448, 0.2411, 0.9091], ["Mg", 0.7627, 0.451, 0.7679], ["O", 0.5032, 0.7986, 0.7867], ["O", 0.7334, 0.3871, 0.1238], ["N", 0.1814, 0.8423, 0.5426], ["Sr", 0.2904, 0.9712, 0.1619], ["Mg", 0.9922, 0.422, 0.393], ["Sr", 0.0278, 0.0505, 0.0866], ["N", 0.9523, 0.9746, 0.429], ["Mg", 0.0107, 0.8765, 0.3055], ["N", 0.0417, 0.0997, 0.635], ["N", 0.901, 0.3523, 0.7192], ["Sr", 0.4461, 0.6532, 0.9072], ["Sr", 0.0029, 0.5057, 0.643], ["O", 0.4237, 0.8299, 0.0732], ["Mg", 0.7568, 0.8499, 0.109], ["Sr", 0.2079, 0.5439, 0.8767], ["O", 0.8521, 0.495, 0.3638], ["O", 0.2887, 0.345, 0.2745], ["Sr", 0.6463, 0.9204, 0.7998], ["Sr", 0.3452, 0.8967, 0.8982], ["O", 0.9169, 0.6481, 0.5297], ["O", 0.48, 0.6894, 0.5555], ["Sr", 0.8021, 0.1966, 0.7887], ["Sr", 0.1611, 0.345, 0.123], ["Sr", 0.0471, 0.013, 0.8168], ["O", 0.903, 0.8975, 0.1696], ["O", 0.5889, 0.5962, 0.0522], ["Sr", 0.5655, 0.2197, 0.6119], ["N", 0.5033, 0.07, 0.953], ["N", 0.688, 0.4611, 0.6062]]}, "structure_after_r2scan": {"lattice_angstrom": [[12.543, 0.263, 0.19], [0.263, 12.292, 0.061], [0.19, 0.061, 12.433]], "sites_fractional": [["N", 0.3954, 0.5039, 0.7792], ["O", 0.5425, 0.0294, 0.6676], ["Sr", 0.7976, 0.3115, 0.3223], ["O", 0.755, 0.6138, 0.8337], ["Mg", 0.3065, 0.3508, 0.7698], ["Mg", 0.549, 0.9294, 0.0374], ["Mg", 0.4495, 0.0944, 0.7799], ["Mg", 0.788, 0.5451, 0.5056], ["O", 0.5081, 0.6599, 0.281], ["Sr", 0.4154, 0.8805, 0.6229], ["Sr", 0.8077, 0.0262, 0.3016], ["Mg", 0.5309, 0.7411, 0.1493], ["Sr", 0.8834, 0.8333, 0.6008], ["O", 0.0587, 0.656, 0.0691], ["Mg", 0.4969, 0.1604, 0.1015], ["Sr", 0.0548, 0.308, 0.8426], ["Mg", 0.6069, 0.3105, 0.1809], ["Sr", 0.4238, 0.4996, 0.1933], ["O", 0.1784, 0.155, 0.1662], ["Mg", 0.6682, 0.011, 0.5585], ["O", 0.6987, 0.8567, 0.6125], ["Mg", 0.9033, 0.1111, 0.5371], ["Sr", 0.5914, 0.814, 0.4003], ["Mg", 0.2267, 0.4281, 0.5599], ["Sr", 0.1506, 0.7641, 0.732], ["O", 0.9567, 0.1478, 0.9292], ["Mg", 0.8065, 0.3178, 0.5836], ["Sr", 0.0554, 0.1545, 0.3455], ["O", 0.0725, 0.4442, 0.2613], ["O", 0.6181, 0.8863, 0.1877], ["N", 0.4486, 0.2586, 0.7782], ["O", 0.419, 0.1689, 0.5042], ["O", 0.9087, 0.1701, 0.2144], ["Mg", 0.0756, 0.9672, 0.5422], ["O", 0.6353, 0.0039, 0.402], ["O", 0.2216, 0.6149, 0.2773], ["N", 0.3535, 0.4935, 0.4833], ["O", 0.3968, 0.8952, 0.4158], ["O", 0.2386, 0.0828, 0.3946], ["Mg", 0.4068, 0.0549, 0.4014], ["Mg", 0.5317, 0.4036, 0.7679], ["Mg", 0.868, 0.6587, 0.3742], ["Sr", 0.5658, 0.5363, 0.446], ["Sr", 0.2523, 0.1434, 0.6072], ["N", 0.4296, 0.1029, 0.2409], ["O", 0.258, 0.7352, 0.8894], ["Sr", 0.2869, 0.1504, 0.9471], ["N", 0.6654, 0.348, 0.8593], ["Mg", 0.2882, 0.1844, 0.2692], ["O", 0.9745, 0.8471, 0.7744], ["Sr", 0.6323, 0.6812, 0.6785], ["Mg", 0.9418, 0.7417, 0.1382], ["Sr", 0.8076, 0.2172, 0.0592], ["O", 0.9837, 0.7121, 0.2879], ["N", 0.9375, 0.2805, 0.4671], ["O", 0.8065, 0.6971, 0.0876], ["Sr", 0.4322, 0.3193, 0.3954], ["O", 0.3075, 0.0325, 0.7636], ["Mg", 0.6996, 0.6806, 0.97], ["Mg", 0.3973, 0.5656, 0.6267], ["O", 0.3308, 0.5469, 0.0411], ["Sr", 0.3528, 0.6971, 0.4008], ["O", 0.5903, 0.3967, 0.3099], ["Mg", 0.0271, 0.2652, 0.6109], ["O", 0.06, 0.6058, 0.7825], ["O", 0.1095, 0.4885, 0.4759], ["N", 0.7538, 0.1499, 0.5971], ["O", 0.1922, 0.9832, 0.9931], ["Sr", 0.7129, 0.559, 0.213], ["O", 0.6565, 0.1534, 0.1776], ["N", 0.1713, 0.3282, 0.6713], ["N", 0.5, 0.3286, 0.057], ["Mg", 0.0788, 0.592, 0.2146], ["Mg", 0.5791, 0.0369, 0.2592], ["Sr", 0.1002, 0.6847, 0.446], ["O", 0.6745, 0.8432, 0.9733], ["Mg", 0.2378, 0.9203, 0.404], ["O", 0.1667, 0.8753, 0.268], ["N", 0.2284, 0.3436, 0.9311], ["O", 0.7155, 0.6607, 0.4084], ["Sr", 0.2364, 0.7286, 0.0941], ["Mg", 0.6324, 0.4308, 0.0004], ["Mg", 0.2114, 0.4688, 0.3459], ["Sr", 0.9287, 0.6927, 0.8881], ["Mg", 0.375, 0.4026, 0.9722], ["Mg", 0.5459, 0.2408, 0.9089], ["Mg", 0.7617, 0.4506, 0.7683], ["O", 0.5028, 0.7998, 0.7865], ["O", 0.7317, 0.3866, 0.1214], ["N", 0.1833, 0.8371, 0.5399], ["Sr", 0.2978, 0.9732, 0.1653], ["Mg", 0.9923, 0.4223, 0.3957], ["Sr", 0.0341, 0.0506, 0.0889], ["N", 0.9553, 0.9735, 0.4283], ["Mg", 0.0121, 0.8755, 0.3017], ["N", 0.041, 0.0984, 0.6338], ["N", 0.9003, 0.3501, 0.7172], ["Sr", 0.442, 0.6516, 0.9064], ["Sr", 0.9984, 0.5073, 0.6459], ["O", 0.4242, 0.8275, 0.0706], ["Mg", 0.7545, 0.8511, 0.1066], ["Sr", 0.1959, 0.5513, 0.9002], ["O", 0.8533, 0.4965, 0.36], ["O", 0.2906, 0.3455, 0.275], ["Sr", 0.6428, 0.9226, 0.7966], ["Sr", 0.3472, 0.8965, 0.8969], ["O", 0.9122, 0.6489, 0.5266], ["O", 0.4783, 0.6872, 0.5577], ["Sr", 0.8097, 0.1926, 0.7869], ["Sr", 0.1626, 0.3444, 0.1251], ["Sr", 0.0604, 0.0127, 0.8139], ["O", 0.9, 0.8981, 0.1662], ["O", 0.5892, 0.6022, 0.0522], ["Sr", 0.5617, 0.2196, 0.6087], ["N", 0.4977, 0.0703, 0.9537], ["N", 0.6899, 0.4613, 0.6054]]}, "notes_on_the_results": {"known_limit": "Against 12 measured cases on GaN and SiC, ten of this method's conduction edges were within about 0.8 eV, as often high as low. MgO's was about 3 eV too low, and that of an oxide of Al and Ti 1.5 eV too high. So a change in the barrier for electrons between insulators was no better than predicting none. "}, "run_times": ["r²SCAN and HSE06 on the channel's crystal in our DFT code (4 atoms): 11 s on 16 vCPUs (Intel Xeon).", "melt, quench and vibrations of the glass with PET-MAD, 6 runs (116 atoms): 2,055 to 2,595 s each on 4 vCPUs (AMD EPYC).", "r²SCAN relaxation of the glass in our DFT code, 6 runs (116 atoms): 196 to 505 s each on 16 vCPUs (AMD EPYC, Intel Xeon).", "levels of the glass in our DFT code, once with HSE06 and twice with dielectric-dependent PBE0, 5 runs (116 atoms): 352 to 1,604 s each on 16 vCPUs (AMD EPYC, Intel Xeon).", "melt and quench of the insulator on the channel with PET-MAD, 10 runs (303 atoms): 872 to 2,038 s each on 16 vCPUs (AMD EPYC, Intel Xeon).", "r²SCAN relaxation of the stack in our DFT code, 10 runs (393 atoms): 488 to 1,512 s each on 16 vCPUs (AMD EPYC, Intel Xeon)."]}